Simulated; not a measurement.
{"material": "amorphous SiO₂/largely crystalline HfO₂ with an oxide layer of 75% Tl and 25% Al", "family": "dipole layers between amorphous silica and largely crystalline hafnia", "design": {"dopant": "Al", "codopant": "Tl", "share": 75}, "added_cations_1e14_per_cm2": {"Al": 1.81, "Tl": 5.44}, "method": "Learned potentials made this structure. NEP89 quenched the two films, and PET-MAD relaxed them, and then, with every mass set to 25 u, melted the middle of the stack at 5000 K, held it at 3200 K for 4.5 ps, cooled it to 1400 K in 9 ps and then to 100 K, and relaxed it. r²SCAN at 500 eV (PAW, Γ point, dipole correction) then relaxed it for up to 12 steps, towards 0.12 eV/Å. Atoms tagged 0 stayed where the potentials put them, and those tagged 2 moved as one body. The undoped stacks' and crystalline oxides' values were calculated beforehand in the DFT code, with the same PAW files. A threshold shift is the vacuum step of a blank, which is the same stack with a layer of HfO₂, less this stack's.", "check_against_measurements": "This method missed its check: for six elements, differences between mean shifts were 0.32 V off, where 0.25 was allowed and predicting no change gives 0.44. That supports a large change's direction, and not its size. The other quantities are unchecked. Measured with Al alone, in other stacks: +40 mV for each 10¹⁴/cm² (Suarez-Segovia et al., IEEE Electron Device Letters), and +0.12 V for 0.56 nm of its oxide (Zheng et al., IEEE Transactions on Electron Devices, 2022). No measured shift was compared for Tl.", "limits": "There is no silicon channel, gate metal or fixed charge, and the layer was put at the interface by hand. The potentials have no explicit long-range electrostatics. PET-MAD's energies favour large dipoles more than r²SCAN's do, so it probably exaggerates differences between layers. The slab's free faces can set its gap. The melt's height is fixed by an assumed volume for each oxide, which the added thickness mostly repeats.", "note": "This is one small glass. Its step scatters from glass to glass by 0.6 to 1.2 V, depending on the layer, so only the mean of many is a prediction. A state's shares are as the DFT code divides it among the atoms, and another division would give other shares.", "zero_of_the_shifts": "The blank only adds HfO₂ to HfO₂, which should shift nothing, yet its vacuum step lies 0.26 ± 0.05 V from that of the stack with no layer, for an unknown cause. So the zero of these shifts is unsure by about that much, and those from the blank were mostly more negative than the measured ones.", "threshold_shift_of_all_cells_V": {"mean": -1.077, "standard_error": 0.091, "cells": 123, "mean_from_the_stack_with_no_layer": -0.815}, "r2SCAN": {"vacuum_step_hafnia_less_silica_eV": -0.62, "slab_gap_eV": 3.613, "highest_filled_state_shares": {"O": 0.58, "Si": 0.02, "Hf": 0.02, "Al": 0.0, "Tl": 0.38}, "lowest_empty_state_shares": {"O": 0.35, "Si": 0.02, "Hf": 0.09, "Al": 0.02, "Tl": 0.52}, "threshold_shift_V": -0.33, "largest_force_left_eV_per_angstrom": 0.079, "dopants": {"Al": {"effective_coordination_number": 3.76, "oxygen_bond_angstrom": 1.765, "share_of_its_oxygens_on_Si": 0.5, "share_of_its_oxygens_on_Hf": 0.5}, "Tl": {"effective_coordination_number": 4.5, "oxygen_bond_angstrom": 2.727, "share_of_its_oxygens_on_Si": 0.52, "share_of_its_oxygens_on_Hf": 0.56}}, "Si_O_Si_bridges": 44, "oxygens_on_one_Si": 8, "O_O_bonds": 0}, "structure_from_the_learned_potentials": {"cell_angstrom": [10.5, 10.5, 29.0], "elements": "O O O O Si O O Si O O O Si O O Si O O Si O O O O O O O O O O Si O Si O Si O O Si O Si O O O O Si O Si O O Si O O Si Si Si O O Si O O O O O Si Si O Si Si O Si Si Si O O O O O O O O O O Hf Hf Hf Hf Hf O Hf O O Hf Hf O O O O O O O O Hf O O O Hf Hf O Hf O O Hf Hf O Hf O O Hf O O O O O O Hf O O Hf Hf Hf O O Hf Hf Hf O Hf O O O O O O O O O Al O Tl Tl Tl O Tl O Al O Tl O O Tl", "tags": "01000010101100001000110010110110011101110110101010101000111111100011011021212121222121112212122222112212122111122221211112211211211122221111122111111111111111", "positions_angstrom": [[1.927, 1.31, 7.666], [9.31, 8.151, 12.875], [3.949, 4.829, 5.894], [0.362, 1.265, 5.545], [1.901, 1.433, 6.033], [4.692, 8.739, 5.41], [6.327, 4.627, 12.825], [2.369, 4.428, 6.024], [0.996, 4.141, 11.672], [0.579, 6.617, 7.468], [0.446, 6.736, 11.521], [5.252, 4.799, 11.643], [9.398, 4.539, 7.245], [5.057, 4.369, 8.095], [8.849, 8.543, 6.09], [2.846, 0.21, 5.518], [1.043, 9.692, 12.106], [0.757, 1.27, 8.782], [10.086, 7.746, 5.369], [2.122, 8.178, 5.889], [2.013, 0.601, 14.236], [8.619, 5.74, 12.246], [7.41, 8.107, 5.457], [7.438, 3.297, 8.471], [5.036, 2.296, 9.472], [5.612, 6.641, 6.704], [4.653, 7.7, 9.287], [2.484, 5.87, 10.05], [5.364, 5.053, 6.664], [8.945, 3.123, 11.528], [4.849, 1.887, 11.066], [6.166, 9.104, 7.528], [8.04, 3.655, 6.994], [3.792, 0.984, 11.78], [0.007, 5.123, 9.547], [8.963, 8.613, 9.281], [9.86, 1.13, 7.977], [0.793, 0.325, 13.236], [6.459, 1.394, 11.292], [0.407, 2.443, 9.842], [2.357, 2.89, 5.471], [8.039, 9.902, 9.771], [9.341, 7.038, 11.72], [6.804, 4.389, 6.183], [0.017, 2.836, 11.366], [1.598, 4.3, 7.48], [2.615, 8.358, 10.646], [5.981, 8.136, 6.221], [6.741, 9.477, 12.147], [1.528, 5.65, 5.27], [6.77, 10.3, 10.793], [9.491, 1.085, 6.39], [5.981, 3.53, 9.09], [8.904, 10.156, 5.938], [3.611, 9.394, 7.716], [0.962, 7.053, 5.951], [4.391, 3.447, 11.587], [0.036, 8.782, 9.684], [8.571, 7.413, 10.317], [1.515, 0.205, 9.75], [6.413, 4.49, 10.413], [9.594, 8.689, 14.375], [3.577, 7.073, 10.319], [8.875, 8.168, 7.664], [4.966, 9.235, 8.607], [0.256, 5.11, 7.983], [4.509, 6.235, 11.454], [1.057, 5.472, 10.732], [3.306, 9.262, 6.117], [1.302, 9.338, 10.547], [5.431, 10.147, 9.814], [8.444, 2.309, 6.17], [2.543, 6.67, 23.668], [2.48, 0.203, 20.074], [2.538, 1.42, 23.671], [6.919, 0.558, 17.647], [6.04, 9.11, 23.727], [10.498, 6.381, 17.554], [4.288, 1.46, 21.717], [2.728, 8.851, 15.834], [9.541, 5.299, 22.197], [4.291, 2.713, 23.301], [0.792, 7.962, 23.299], [0.62, 6.611, 19.541], [7.789, 7.963, 23.298], [2.709, 2.429, 16.235], [8.768, 7.038, 16.62], [0.081, 7.756, 15.322], [7.79, 1.463, 21.716], [0.791, 2.712, 23.299], [4.152, 1.514, 19.636], [2.541, 9.11, 23.73], [1.206, 0.219, 17.52], [0.792, 4.184, 21.911], [0.787, 1.461, 21.715], [2.541, 3.861, 23.728], [9.539, 6.667, 23.669], [7.788, 6.712, 21.714], [1.61, 8.159, 18.518], [0.783, 9.918, 19.203], [6.039, 6.669, 23.669], [9.541, 3.858, 23.722], [2.54, 5.854, 19.966], [2.543, 0.049, 22.202], [2.8, 0.342, 16.134], [6.04, 1.42, 23.671], [6.04, 5.299, 22.198], [5.976, 0.104, 20.046], [4.329, 0.481, 17.887], [7.959, 7.05, 19.656], [3.485, 3.945, 17.199], [7.79, 9.435, 21.911], [6.041, 0.049, 22.201], [9.541, 9.107, 23.722], [6.041, 3.861, 23.726], [7.67, 1.348, 19.425], [4.288, 6.71, 21.712], [5.466, 3.081, 16.944], [4.773, 0.609, 15.378], [9.512, 5.529, 20.121], [6.121, 7.939, 19.981], [4.29, 4.183, 21.911], [4.29, 7.961, 23.299], [10.078, 10.236, 14.16], [4.354, 8.053, 18.173], [7.791, 2.713, 23.299], [5.896, 9.246, 18.458], [6.543, 4.2, 18.475], [4.291, 9.433, 21.912], [2.527, 5.582, 16.506], [1.715, 7.381, 16.594], [4.47, 6.61, 19.52], [9.542, 0.048, 22.199], [0.794, 9.435, 21.912], [2.541, 5.298, 22.198], [7.79, 4.185, 21.91], [6.176, 5.415, 20.116], [0.398, 1.72, 12.488], [4.827, 5.294, 18.03], [7.62, 8.297, 17.937], [3.152, 3.056, 18.96], [9.541, 1.416, 23.671], [0.79, 6.71, 21.714], [9.505, 0.398, 19.868], [7.781, 4.347, 11.797], [8.25, 8.61, 15.261], [0.465, 2.911, 19.37], [9.261, 3.615, 15.901], [4.134, 9.466, 13.09], [8.208, 5.691, 15.403], [2.82, 3.036, 13.733], [8.211, 2.957, 18.44], [5.547, 1.311, 16.768], [5.939, 2.601, 19.642], [6.455, 6.959, 14.121], [9.79, 8.151, 19.712], [7.803, 5.781, 18.07], [7.193, 0.593, 13.959]]}, "structure_after_r2SCAN": {"cell_angstrom": [10.5, 10.5, 29.0], "elements": "O O O O Si O O Si O O O Si O O Si O O Si O O O O O O O O O O Si O Si O Si O O Si O Si O O O O Si O Si O O Si O O Si Si Si O O Si O O O O O Si Si O Si Si O Si Si Si O O O O O O O O O O Hf Hf Hf Hf Hf O Hf O O Hf Hf O O O O O O O O Hf O O O Hf Hf O Hf O O Hf Hf O Hf O O Hf O O O O O O Hf O O Hf Hf Hf O O Hf Hf Hf O Hf O O O O O O O O O Al O Tl Tl Tl O Tl O Al O Tl O O Tl", "tags": "01000010101100001000110010110110011101110110101010101000111111100011011021212121222121112212122222112212122111122221211112211211211122221111122111111111111111", "positions_angstrom": [[1.927, 1.31, 7.666], [9.222, 8.212, 12.86], [3.949, 4.829, 5.894], [0.362, 1.265, 5.545], [1.901, 1.433, 6.033], [4.692, 8.739, 5.41], [6.274, 4.62, 12.8], [2.369, 4.428, 6.024], [0.969, 4.186, 11.651], [0.579, 6.617, 7.468], [0.389, 6.77, 11.551], [5.213, 4.806, 11.608], [9.398, 4.539, 7.245], [5.057, 4.369, 8.095], [8.849, 8.543, 6.09], [2.846, 0.21, 5.518], [0.998, 9.743, 12.148], [0.757, 1.27, 8.782], [10.086, 7.746, 5.369], [2.122, 8.178, 5.889], [1.775, 0.81, 14.233], [8.557, 5.781, 12.296], [7.41, 8.107, 5.457], [7.438, 3.297, 8.471], [5.05, 2.278, 9.432], [5.612, 6.641, 6.704], [4.624, 7.719, 9.301], [2.436, 5.939, 10.05], [5.364, 5.053, 6.664], [8.906, 3.231, 11.372], [4.832, 1.892, 11.028], [6.166, 9.104, 7.528], [8.04, 3.655, 6.994], [3.767, 1.006, 11.75], [-0.018, 5.176, 9.541], [8.942, 8.616, 9.291], [9.86, 1.13, 7.977], [0.625, 0.437, 13.19], [6.436, 1.409, 11.28], [0.437, 2.514, 9.763], [2.357, 2.89, 5.471], [8.017, 9.899, 9.79], [9.279, 7.068, 11.743], [6.804, 4.389, 6.183], [-0.027, 2.917, 11.265], [1.598, 4.3, 7.48], [2.594, 8.402, 10.7], [5.981, 8.136, 6.221], [6.688, 9.492, 12.166], [1.528, 5.65, 5.27], [6.737, 10.302, 10.812], [9.491, 1.085, 6.39], [5.982, 3.531, 9.084], [8.904, 10.156, 5.938], [3.611, 9.394, 7.716], [0.962, 7.053, 5.951], [4.354, 3.464, 11.491], [0.012, 8.793, 9.716], [8.541, 7.405, 10.311], [1.478, 0.222, 9.778], [6.386, 4.526, 10.387], [9.343, 8.872, 14.326], [3.545, 7.116, 10.342], [8.875, 8.168, 7.664], [4.966, 9.235, 8.607], [0.256, 5.11, 7.983], [4.471, 6.245, 11.449], [1.016, 5.531, 10.736], [3.306, 9.262, 6.117], [1.266, 9.363, 10.594], [5.417, 10.156, 9.807], [8.444, 2.309, 6.17], [2.127, 7.091, 23.69], [2.072, 0.597, 20.094], [2.123, 1.842, 23.693], [6.519, 0.936, 17.661], [5.625, 9.532, 23.749], [10.133, 6.714, 17.601], [3.872, 1.882, 21.739], [2.368, 9.188, 15.879], [9.126, 5.72, 22.219], [3.876, 3.135, 23.323], [0.376, 8.384, 23.32], [0.212, 6.994, 19.588], [7.374, 8.384, 23.32], [2.308, 2.753, 16.241], [8.418, 7.381, 16.651], [-0.217, 8.046, 15.386], [7.374, 1.884, 21.738], [0.376, 3.134, 23.321], [3.754, 1.878, 19.663], [2.126, 9.532, 23.752], [0.791, 0.558, 17.543], [0.377, 4.606, 21.932], [0.371, 1.883, 21.737], [2.126, 4.283, 23.75], [9.124, 7.088, 23.691], [7.373, 7.134, 21.736], [1.222, 8.53, 18.589], [0.365, 10.292, 19.242], [5.624, 7.091, 23.691], [9.126, 4.28, 23.744], [2.133, 6.236, 19.993], [2.128, 0.47, 22.224], [2.418, 0.668, 16.21], [5.625, 1.842, 23.693], [5.625, 5.72, 22.22], [5.562, 0.501, 20.057], [3.926, 0.842, 17.896], [7.543, 7.444, 19.674], [3.089, 4.274, 17.209], [7.375, 9.857, 21.933], [5.625, 0.471, 22.223], [9.126, 9.528, 23.744], [5.626, 4.282, 23.747], [7.256, 1.743, 19.442], [3.873, 7.132, 21.734], [5.062, 3.448, 16.942], [4.393, 0.962, 15.397], [9.085, 5.945, 20.144], [5.707, 8.344, 19.989], [3.875, 4.605, 21.933], [3.875, 8.382, 23.321], [9.836, 10.403, 14.039], [3.957, 8.402, 18.161], [7.376, 3.135, 23.321], [5.493, 9.616, 18.457], [6.142, 4.583, 18.485], [3.875, 9.855, 21.934], [2.149, 5.917, 16.513], [1.389, 7.724, 16.676], [4.062, 6.985, 19.536], [9.127, 0.47, 22.221], [0.379, 9.856, 21.934], [2.126, 5.72, 22.22], [7.375, 4.607, 21.932], [5.785, 5.82, 20.123], [0.271, 1.764, 12.348], [4.398, 5.638, 18.073], [7.217, 8.679, 17.915], [2.74, 3.398, 18.969], [9.126, 1.838, 23.693], [0.374, 7.131, 21.736], [9.1, 0.807, 19.891], [7.737, 4.399, 11.779], [7.952, 8.856, 15.147], [0.067, 3.285, 19.454], [9.262, 4.085, 16.135], [3.937, 9.616, 13.261], [7.956, 5.982, 15.462], [2.873, 3.071, 13.729], [7.814, 3.348, 18.473], [5.155, 1.68, 16.781], [5.526, 3.002, 19.644], [6.269, 7.031, 14.016], [9.376, 8.553, 19.712], [7.396, 6.176, 18.081], [6.964, 0.67, 14.031]]}, "run_times": ["melt and quench of 2 cells with the learned potential PET-MAD, 64 runs (158 atoms): 2,006 to 5,754 s each on 4 vCPUs (AMD EPYC, Intel Xeon).", "r²SCAN relaxation, 123 runs (158 atoms): 98 to 1,261 s each on 16 vCPUs (AMD EPYC, Intel Xeon).", "HSE06 single point, 4 runs (158 atoms): 378 to 661 s each on 16 vCPUs (AMD EPYC, Intel Xeon)."]}